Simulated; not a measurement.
{"formula": "Li4Ni3SnO8", "space_group": "C2/m", "property": "Mössbauer parameters", "of": {"nucleus": "119Sn"}, "method": {"name": "r²SCAN", "program": "dft", "known_error": "In our tests its isomer shifts missed 27 measured ones by 0.12 mm/s on average, and its splittings were typically a quarter off, and too large for tin(II)."}, "notes": ["The parameters are for atoms at rest. Velocities are for the γ ray of 23.87 keV. They are calculated without the U, on the structure and in the magnetic order that r²SCAN+U gave. The splitting has the sign of eQVzz, for the excited level's tabulated quadrupole moment Q of −132 mb (Stone, IAEA, INDC(NDS)-0833, 2021).", "The hyperfine field rests on the calculated magnetic order, leaves out its orbital and dipolar parts, and isn't given as a value. At Sb in Pd₂MnSb it was 15% too large (Phys. Rev. C 13, OSTI 7362589).", "The isomer shift is against CaSnO₃ or SnO₂, from the density at the nucleus by a straight line that is fitted to the measured shifts of 27 sites. How well it ranks similar crystals hasn't been tested.", "Spin–orbit coupling is left out, which can move the gradients at and beside Sn. In our tests it moved some heavy elements' by next to nothing, and Bi's in Bi₂Se₃ by over half.", "The gradients are those of the magnetic state, whose order, uneven filling of the orbitals or slight distortion can give a site a gradient or an asymmetry that the structure's symmetry forbids.", "The remaining notes are on the crystal's structure and ground state.", "In our tests on oxides of divalent Mn or Ni, the gap in r²SCAN with a U was mostly too narrow, by up to 1.8 eV.", "r²SCAN+U can choose the wrong magnetic order, or give one to a crystal that really has none."], "caution": "The crystal's structure or ground state is in some doubt; see the notes after the results.", "structure": {"cell": {"a": 10.187, "b": 5.93, "c": 5.933, "beta": 125.79}, "sites": [["Li", "2a", 0, 0, 0], ["Li", "2b", 0, 0.5, 0], ["Li", "4e", 0.25, 0.25, 0], ["Ni", "2c", 0, 0, 0.5], ["Ni", "4f", 0.25, 0.25, 0.5], ["Sn", "2d", 0, 0.5, 0.5], ["O", "4i", 0.2483, 0, 0.7037], ["O", "4i", 0.2543, 0, 0.2407], ["O", "8j", 0.0171, 0.2513, 0.2744]], "relaxed_in": "r²SCAN+U (U = 2.4 eV on Ni)", "starting_structure": "a calculated one from the Alexandria database"}, "values": {"sites": {"Sn": {"isomer_shift_mm_per_s": 0.27, "quadrupole_splitting_mm_per_s": 0.42, "Vzz_1e21_V_per_m2": -4.98, "asymmetry": 0.22, "Vzz_axis": "towards a neighbouring O", "contact_hyperfine_field_T": null}}}, "ground_state": {"method": "r²SCAN+U", "program": "dft", "energy_above_hull_meV_per_atom": 23, "magnetic_order": "ferromagnetic"}, "notes_on_the_results": {"notes": ["At Sn the calculation gives a contact hyperfine field of −8.3 T, counted as positive along the crystal's net spin moment.", "By Löwdin's projections, Sn's valence shell holds 0.84 s and 1.61 p electrons, of which the p orbital along the axis of Vzz holds 0.54 electrons, and the two across it 0.53 each on average. These counts move charge from anions to cations, so they compare only between sites with like neighbours, and to about 0.03 electron. In our tests an imbalance of under 0.2 electron followed the gradient poorly. In a few test crystals an s electron was worth about +3.6 mm/s of shift, and a p electron −0.4.", "The remaining notes are on the crystal's structure and ground state.", "The electrons with a U may settle in several states, and this is the lowest that a search found in this cell."]}, "run_times": {"this_property": ["r²SCAN single point (16 atoms, 4×4×4 k-mesh, spin-polarised): 50 s on 4 vCPUs (Intel Xeon).", "r²SCAN single point, 2 runs (16 atoms, 300 k-points, spin-polarised): 20 to 39 s each on 16 vCPUs (AMD EPYC).", "r²SCAN single point with electric field gradients (16 atoms, 300 k-points, spin-polarised): 49 s on 16 vCPUs (Intel Xeon).", "Together these used 32 vCPU-minutes."]}}